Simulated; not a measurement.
{"formula": "K3Mo10O30", "space_group": "C2/m", "property": "the elastic constants, and the bulk, shear and Young's moduli, in a hybrid", "method": {"name": "small strains in a hybrid, starting from the crystal as relaxed in HSEsol", "program": "dft", "run_in": "HSEsol", "as_run": ["The DFT code strained the relaxed crystal in HSEsol. Its stresses aren't corrected for its coarse k-mesh, since we make no such correction for a magnetic insulator."], "by_quantity": ["bulk modulus: HSEsol, Hill's mean"], "in_general": "The crystal is strained slightly along each independent direction, in the hybrid that relaxed it and its own magnetic order. Each cell's atoms are relaxed on a coarse k-mesh, and r²SCAN's change of stress on a fine one corrects for that, except in a magnetic or correlated insulator, or where a strain nearly closes r²SCAN's gap. The moduli are Hill's means at 0 K. The DFT code relaxes the crystal and each strained cell's atoms, and gives the stresses. Our own scripts combine them and fit the constants."}, "notes": ["The DFT code strained the relaxed crystal in HSEsol. Its stresses aren't corrected for its coarse k-mesh, since we make no such correction for a magnetic insulator."], "caution": "Some of these results are doubtful; see the notes after them.", "structure": {"cell": {"a": 18.466, "b": 7.473, "c": 9.976, "beta": 119.11}, "sites": [["K", "2a", 0, 0, 0], ["K", "4i", 0.315, 0, 0.7726], ["Mo", "4i", 0.2764, 0, 0.3255], ["Mo", "8j", 0.0779, 0.2444, 0.4581], ["Mo", "8j", 0.1392, 0.2499, 0.846], ["O", "4e", 0.25, 0.25, 0], ["O", "4i", 0.0786, 0, 0.4891], ["O", "4i", 0.1421, 0, 0.8287], ["O", "4i", 0.1837, 0, 0.1647], ["O", "4i", 0.2539, 0, 0.4706], ["O", "4i", 0.3442, 0, 0.1889], ["O", "4i", 0.4121, 0, 0.5048], ["O", "8j", 0.0382, 0.2543, 0.6461], ["O", "8j", 0.091, 0.2785, 0.9486], ["O", "8j", 0.0989, 0.2453, 0.3132], ["O", "8j", 0.1837, 0.2575, 0.661]], "relaxed_in": "HSEsol", "starting_structure": "a measured one from the Crystallography Open Database"}, "values": {"bulk_modulus_in_GPa": 49, "shear_modulus_in_GPa": 34, "Young's_modulus_in_GPa": 82}, "notes_on_the_results": {"notes": ["Elastic constants in GPa (atoms relaxed under strains of about 1%, x along a and y in the plane of a and b): C₁₁ = 42.6, C₁₂ = 20.6, C₁₃ = 34.1, C₂₂ = 279, C₂₃ = 25.3, C₃₃ = 115, C₄₄ = 36.8, C₅₅ = 36.1, C₆₆ = 25.1, C₁₅ = 13.8, C₂₅ = 1.1, C₃₅ = 39.7, C₄₆ = 13.0.", "A polycrystal, by Hill's mean: bulk modulus 49.2 GPa, shear modulus 33.6 GPa, Young's modulus 82.1 GPa, Poisson's ratio 0.22. The crystal is so anisotropic that the mean is only a rough guide, since Reuss's and Voigt's bounds put the bulk modulus between 32.1 and 66.4 GPa and the shear modulus between 23.8 and 43.4 GPa."]}, "run_times": {"this_calculation": ["HSEsol relaxation in a fixed cell for the elastic constants, 9 runs (43 atoms, 12 k-points, spin-polarised): from 18 min (4 steps) to 1.8 h (14 steps) on 32 vCPUs, summing to 6.6 h."]}}